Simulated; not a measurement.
{"formula": "C4H6I2S3", "space_group": "P2_1/c", "property": "relaxed structure and formation energy", "method": {"name": "r²SCAN+rVV10", "program": "dft", "known_error": "On molecular and organic crystals with hydrogen in our tests, none with a Hubbard U, it put 14 formation energies 0.1 eV per atom below their measured enthalpies, and made volumes 5% too small, on average. Its competing phases and elements may have used any of our builds. Put on one zero, their energies agreed within 0.13 meV per atom in nine of ten, but about one magnetic run in fifty ended in another state."}, "notes": ["The values with spin–orbit coupling rest on a further run, with no atom moved. All the others leave it out.", "The hull is built from a list of measured and predicted phases of these elements, in the same method. Most of those were relaxed by a learned potential and then loosely by DFT, which in a few left the potential's cell as it was.", "The formation energy leaves out zero-point energy, which matters with so much hydrogen.", "The cohesive energy is relative to free atoms, and not to free molecules.", "An organic compound can lie far above the hull and still keep, since its bonds change only over high barriers.", "The groups are judged by their atoms' distances, and leave out bonds to metals.", "A label such as C1 counts that element's sites, in the structure's order.", "The formation energy is relative to graphite, H₂ molecules, orthorhombic S₈ and solid I₂.", "In a crystal of molecules, the gap in r²SCAN+rVV10 was typically 35 to 45% narrower than by G₀W₀ in our tests.", "With spin–orbit coupling a gap in r²SCAN+rVV10 is usually too narrow, so it needn't be nearer the real one than the gap without."], "caution": "Some of these results are doubtful; see the notes after them.", "values": {"formation_energy_eV_per_atom": -0.049, "energy_above_hull_meV_per_atom": 80, "cohesive_energy_eV_per_atom": 3.85, "band_gap_eV": 2.12, "gap_is_direct": true, "least_direct_gap_eV": 2.12, "density_g_per_cm3": 2.77, "volume_Å3_per_atom": 16.13, "magnetic_order": "none", "formation_energy_with_spin_orbit_eV_per_atom": -0.047, "band_gap_with_spin_orbit_eV": 1.95, "least_direct_gap_with_spin_orbit_eV": 1.95, "covalent_groups_of_non_metals_per_formula_unit": {"C4H6I2S3": 1}, "dimensions_of_bonding": 0, "is_polar": false, "nearest_neighbours_Å": {"C–H": 1.09, "C–S": 1.69, "S–I": 2.69, "I–I": 2.88}, "neighbours": {"C1": "3 S (1 at 1.69, 1 at 1.70 and 1 at 1.71 Å)", "C2 and C4": "2 H at 1.09 Å (108 to 109° apart), 1 C at 1.51 Å and 1 S at 1.82 Å (C–C–S 114 to 115°)", "C3": "2 H at 1.09 and 1.10 Å (107° apart) and 2 C at 1.51 Å (C–C–C 112°)", "H1, H2, H3, H4, H5 and H6": "1 C at 1.09 to 1.10 Å", "S1 and S3": "2 C at 1.70 to 1.82 Å (107° apart)", "S2": "1 C at 1.69 Å and 1 I at 2.69 Å (C–S–I 110°)", "I1": "1 S at 2.69 Å and 1 I at 2.88 Å (S–I–I 176°)", "I2": "1 I at 2.88 Å"}, "lowest_mixture_of_other_formulas": [{"formula": "CH4", "space_group": "I-43m", "share_of_atoms": 0.5, "formation_energy_eV_per_atom": -0.258, "structure_is_from": "the Materials Project"}, {"formula": "S", "share_of_atoms": 0.2}, {"formula": "C", "share_of_atoms": 0.167}, {"formula": "I2", "share_of_atoms": 0.133}], "energy_above_that_mixture_meV_per_atom": 80}, "structure": {"cell": {"a": 8.576, "b": 8.882, "c": 13.04, "beta": 103.02}, "sites": [["C", "4e", 0.0353, 0.2385, 0.4886], ["C", "4e", 0.1988, 0.1996, 0.3251], ["C", "4e", 0.2523, 0.0518, 0.3789], ["C", "4e", 0.3185, 0.0699, 0.4959], ["H", "4e", 0.1591, 0.1842, 0.2402], ["H", "4e", 0.1555, 0.5307, 0.8635], ["H", "4e", 0.2942, 0.2161, 0.8396], ["H", "4e", 0.348, 0.0075, 0.3442], ["H", "4e", 0.3631, 0.5365, 0.0333], ["H", "4e", 0.4143, 0.1537, 0.5134], ["S", "4e", 0.0246, 0.2161, 0.8605], ["S", "4e", 0.1028, 0.694, 0.4485], ["S", "4e", 0.1698, 0.1233, 0.5688], ["I", "4e", 0.3298, 0.5401, 0.5833], ["I", "4e", 0.4157, 0.629, 0.2847]], "relaxed_in": "r²SCAN+rVV10", "before_relaxation": {"source": "a measured one from the Crystallography Open Database", "space_group": "P2_1/c", "cell": {"a": 8.691, "b": 9.01, "c": 13.237, "beta": 103.43}, "sites": [["C", "4e", 0.0312, 0.2382, 0.4877], ["C", "4e", 0.1838, 0.1953, 0.3261], ["C", "4e", 0.2456, 0.0618, 0.3791], ["C", "4e", 0.3119, 0.0768, 0.4933], ["H", "4e", 0.155, 0.1741, 0.2523], ["H", "4e", 0.1617, 0.5117, 0.868], ["H", "4e", 0.2684, 0.232, 0.8373], ["H", "4e", 0.3281, 0.024, 0.3478], ["H", "4e", 0.3588, 0.5172, 0.02], ["H", "4e", 0.3956, 0.1504, 0.5048], ["S", "4e", 0.0151, 0.2201, 0.8612], ["S", "4e", 0.1033, 0.6925, 0.4509], ["S", "4e", 0.1686, 0.1297, 0.566], ["I", "4e", 0.3374, 0.5402, 0.5876], ["I", "4e", 0.4129, 0.6204, 0.2862]]}}, "measured": ["Measured at 295 K: a = 8.691 Å, b = 9.010 Å, c = 13.237 Å and β = 103.43° (Inorganic Chemistry, 1999; COD 4322306). The relaxed volume is 4.0% smaller. In the measured cell, the relaxed fractional coordinates put every atom but H within 0.14 Å of its measured place, and every H within 0.27 Å. A measured place of H is often rough, above all where it was found with X-rays, which hardly see H and put it too near the atom that it is bonded to. One I atom's nearest I in the measured crystal lies at 2.81 Å, and in the relaxed one those two lie 2.88 Å apart. Either the calculation or the measurement may be at fault, since published coordinates are often much less sure than the cell."], "notes_on_the_results": {"notes": ["DFT reaches this structure both by itself and after a learned potential has taken the relaxation's first steps. No distortion of lower symmetry was looked for, except any that an order of spins or orbitals brings, so the crystal may be unstable against one.", "The strongest bonds, judged by their lengths, form separate C₄H₆S₃I₂ groups, and the shortest contact between those is H–H at 2.37 Å. Between atoms other than H it is C–C at 3.33 Å.", "No other structure of this formula was found to lie lower.", "No moments survive from a start with parallel spins.", "The band gap is direct, at Γ.", "Its band edges weren't searched for again with spin–orbit coupling, so its gap with that may be too wide."]}, "run_times": {"relaxation_and_ground_state": ["The learned potential PET-MAD, first guess at the structure, which DFT may not use (60 atoms): 44 s on 4 vCPUs (AMD EPYC).", "r²SCAN+rVV10 single point, 3 runs (60 atoms): from 10 s (8 k-points) to 36 s (12 k-points, spin-polarised) on 16 vCPUs (Intel Xeon), summing to 72 s.", "r²SCAN+rVV10 relaxation, 4 runs (60 atoms): from 37 s (12 k-points, 12 steps) to 76 s (8 k-points, 9 steps) on 16 vCPUs, summing to 3.2 min.", "r²SCAN+rVV10 single point with band energies, 2 runs (60 atoms, 12 k-points): 19 s (bands at 5 k-points) and 50 s (bands at 49 k-points) on 16 vCPUs (Intel Xeon).", "r²SCAN+rVV10+SOC single point with band energies (60 atoms, 8 k-points, bands at 13 k-points): 61 s on 16 vCPUs (Intel Xeon).", "Together these used 1.8 vCPU-hours."]}}